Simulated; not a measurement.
{"molecule": "SiMe3(dmae)", "what": "How (2-dimethylaminoethoxy)trimethylsilane ionises, takes up an electron and breaks into ions, in the gas", "formula": "C7H19NOSi", "ligands": {"Me": "methyl", "dmae": "2-dimethylaminoethoxo"}, "about": "Each species is calculated as one molecule in vacuum, in its lowest form found. Molecules are chosen to fill series, and some have never been made.", "series": ["The ions of MMe3(dmae), in the gas", "The ions of Si(dmae)X3, in the gas", "The ions of SiMe3X, in the gas", "Ions by the loss of Me from MMe3(dmae), in the gas", "Ions by the loss of X from Si(dmae)X3, in the gas", "Ions by the loss of Me from SiMe3X, in the gas", "Ions by the loss of dmae from MMe3(dmae), in the gas", "Ions by the loss of dmae from Si(dmae)X3, in the gas", "Ions by the loss of X from SiMe3X, in the gas"], "method": {"program": "PySCF 2.15.1, with density fitting. Our own code converges most of its orbitals, by direct minimisation, moves the atoms, and does some of its sums in a faster order.", "structures": "Relaxed in ωB97X-D3(BJ) and def2-TZVP (def2-SVP on C and H past 12 atoms), with core potentials beyond Kr, and with diffuse s and p functions for an anion. Differences of its forces gave the harmonic vibrations. Hirshfeld's charges and spins rest on spherical, spin-restricted Hartree–Fock atoms in their ground configurations, with fractional fillings.", "search": "A neutral's shapes, conformers and spins were searched with the learned potential OrbMol-v2, and then with DFT. Each ion was relaxed in its likely spins, first in def2-SVP, from the neutral's structure, from forms that the potential proposed and, with up to 8 atoms, from stretched and bent ones. It's the lowest form that any start reached, even if its bonds changed. Other isomers weren't searched for, and may lie lower. dmae⁺ was also given a start with a hydrogen moved on to its N. For dmae⁺, a low form with other bonds that the search had passed over was then tried in ωB97M-V. Whatever its spin, such a further form is given only if, with the shared terms, it's over 0.05 eV below the first in ωB97M-V, and below it in another functional too.", "energies": "Differences of single points on those structures, with all electrons and scalar relativity (X2C), in x2c-TZVPPall with diffuse s, p and d functions (on H, x2c-TZVPall with a diffuse s). Each electronic state is the lowest found in ωB97X-D3(BJ), and the other methods start from it. Open shells are unrestricted, and so is a singlet where that was found to lower it. The main method is ωB97M-V, whose VV10 term is added after convergence, and B2GP-PLYP is a double hybrid. Each species has the spin that is lowest in ωB97M-V, unless all three other functionals put another lower. PBE0, and r²SCAN more so, tend to spread a hole or an extra electron too widely, which makes such ions too stable. An anion counts only if it holds its electron, in ωB97M-V and at its own structure, since the energy of one that doesn't depends on the basis.", "shared_terms": "Every method's value includes the same spin–orbit shift, from two-component X2C with Boettger's screening, in a split-valence basis, with 30% exact and 70% non-collinear Slater exchange, whose spin part is scaled where a transition metal's spin would otherwise change. In tests that scaling itself lowered a state by up to 0.14 eV (2% of an ionisation energy), and which states had it isn't recorded. The shift can also miss much of a degenerate level's lowering, which matters most in small radicals of heavy metals. Adiabatic values and thresholds are for 0 K, with the same unscaled zero-point energies. Vertical ones have none. An affinity is positive where the anion lies below the neutral.", "neutrals_whose_search_was_refined_in_PBE0-D3(BJ)_in_dft": ["SiMe3(dmae)", "CH3", "SiMe3", "dmae"]}, "checks_against_measurements": ["On 58 measured vertical ionisation energies of main-group molecules (all closed-shell, and mostly halides, hydrides and organics), ωB97M-V is off by a mean of 0.14 eV (1.3%), which passes the limit of 3% that was set beforehand, as do its trends. It had no case like this one, so this counts as unchecked.", "On 34 measured adiabatic ionisation energies of main-group molecules (mostly small hydrides, halides and alkyls, and none of Ga, In, Sn or Zn), ωB97M-V is off by a mean of 0.16 eV (1.6%), which passes the limit of 3% that was set beforehand, as do its trends. It had no case like this one, so this counts as unchecked.", "On 16 measured thresholds of dissociative ionisation (of halomethanes, three hydrides and three carbonyls), ωB97M-V is off by a mean of 0.25 eV (2.1%), which passes the limit of 3% that was set beforehand, as do its trends. It had no case like this one, so this counts as unchecked.", "Vertical affinities and the other thresholds have no check of their own."], "check_of_the_search": "120 of these molecules, of up to 25 atoms, were drawn at random and calculated again from other starts, with twice the search. Of 63 main-group ones, 59 kept their ionisation energies and adiabatic affinity within 0.05 eV (about 0.5% of an ionisation energy), and in 1 a value changed by over 0.2 eV or only one search found the ion. Of 57 with a transition metal, 54 kept their ionisation energies and adiabatic affinity within 0.05 eV (about 0.5% of an ionisation energy), and in none a value changed by over 0.2 eV or only one search found the ion.", "check_in_a_second_code": "Psi4 1.11 repeated ωB97M-V's single points for 56 small molecules drawn at random, from its own first guess and with no search for the electronic state. Of 99 adiabatic ionisation energies and affinities, 88 agree within 0.02 eV (about 0.2% of an ionisation energy, or 1% of an affinity), and 9 differ by over 0.1 eV. In 8 of those Psi4's total energies are the higher, as they would be if it stopped in a higher state. The median difference is 0.3 meV. ", "ionisation": {"vertical_ionisation_energy": {"eV": {"ωB97M-V": 8.39, "PBE0-D3(BJ)": 8.12, "r²SCAN-D4": 7.88, "B2GP-PLYP-D3(BJ)": 8.37}, "agreement": "They agree on its sign, and span 0.51 eV (6% of ωB97M-V's).", "of_which_eV": {"spin–orbit": 0.0}}, "adiabatic_ionisation_energy": {"eV": {"ωB97M-V": 7.37, "PBE0-D3(BJ)": 7.16, "r²SCAN-D4": 7.06, "B2GP-PLYP-D3(BJ)": 7.34}, "agreement": "They agree on its sign, and span 0.31 eV (4% of ωB97M-V's).", "of_which_eV": {"zero-point": -0.04, "spin–orbit": 0.0}}, "the_ion's_relaxation_from_the_neutral's_structure_in_ωB97M-V_eV": -0.98, "the_orbital_that_is_emptied_in_ωB97M-V": {"percent_on": {"N 2p": 64, "H 1s": 21, "C 2p": 7}, "rms_radius_Å": 1.6, "without_that_electron_it_is_a": "doublet"}}, "attachment": {"notes": ["At the neutral's structure, SiMe3(dmae)⁻ isn't bound in these calculations, so no vertical affinity is given.", "No form of SiMe3(dmae)⁻ was found that holds its electron and lies less than 1 eV above SiMe3(dmae), in ωB97X-D3(BJ) and without zero-point energy."]}, "breaking": {"a_threshold_is": "The least energy that an electron has to bring, for two parts at rest in their lowest forms. An ion can appear later than that, since no barrier or rate of breaking is calculated, and attachment happens only at the molecule's resonances, which aren't calculated either. A negative threshold means that the step gives out energy. To break a bond into neutrals or an ion pair, an electron usually has to excite the molecule first, which can take several eV more than the energy given. Only the breaks that are listed were calculated, and another, such as one within a ligand or the loss of H2 or HX, may need less.", "breaks": [{"parts": [{"species": "SiMe2(dmae)", "name": "(2-dimethylaminoethoxo)dimethylsilicon", "spins": {"SiMe2(dmae)": "doublet", "SiMe2(dmae)⁺": "singlet", "SiMe2(dmae)⁻": "singlet"}, "in_ωB97M-V_eV": {"adiabatic ionisation energy, to SiMe2(dmae)⁺ (rearranged)": 3.69, "adiabatic electron affinity": 1.04}, "notes": ["SiMe2(dmae)⁺ has 1 new Si–N contact at a bonding distance (1.90 Å)."]}, {"species": "CH3", "name": "methyl radical", "spins": {"CH3": "doublet", "CH3⁺": "singlet", "CH3⁻": "singlet"}, "in_ωB97M-V_eV": {"adiabatic ionisation energy": 9.74, "adiabatic electron affinity": 0.05}}], "thresholds": [{"bond dissociation energy at 0 K": "SiMe3(dmae) → SiMe2(dmae) + CH3", "eV": {"ωB97M-V": 4.03, "PBE0-D3(BJ)": 3.77, "r²SCAN-D4": 3.59, "B2GP-PLYP-D3(BJ)": 3.84}, "agreement": "They agree on its sign, and span 0.44 eV (11% of ωB97M-V's).", "of_which_eV": {"zero-point": -0.21, "spin–orbit": 0.0}}, {"dissociative ionisation": "e⁻ + SiMe3(dmae) → SiMe2(dmae)⁺ (rearranged) + CH3 + 2 e⁻", "eV": {"ωB97M-V": 7.72, "PBE0-D3(BJ)": 7.66, "r²SCAN-D4": 7.56, "B2GP-PLYP-D3(BJ)": 7.6}, "agreement": "They agree on its sign, and span 0.16 eV (2% of ωB97M-V's).", "of_which_eV": {"zero-point": -0.09, "spin–orbit": 0.0}, "dissociation_energy_of_SiMe3(dmae)⁺_into_these_in_ωB97M-V_eV": 0.35}, {"dissociative ionisation": "e⁻ + SiMe3(dmae) → SiMe2(dmae) + CH3⁺ + 2 e⁻", "eV": {"ωB97M-V": 13.76, "PBE0-D3(BJ)": 13.76, "r²SCAN-D4": 13.75, "B2GP-PLYP-D3(BJ)": 13.62}, "agreement": "They agree on its sign, and span 0.14 eV (1% of ωB97M-V's).", "of_which_eV": {"zero-point": -0.17, "spin–orbit": 0.0}, "dissociation_energy_of_SiMe3(dmae)⁺_into_these_in_ωB97M-V_eV": 6.4}, {"dissociative attachment": "e⁻ + SiMe3(dmae) → SiMe2(dmae)⁻ + CH3", "eV": {"ωB97M-V": 2.99, "PBE0-D3(BJ)": 2.96, "r²SCAN-D4": 2.82, "B2GP-PLYP-D3(BJ)": 2.99}, "agreement": "They agree on its sign, and span 0.17 eV (6% of ωB97M-V's).", "of_which_eV": {"zero-point": -0.29, "spin–orbit": 0.0}}, {"dissociative attachment": "e⁻ + SiMe3(dmae) → SiMe2(dmae) + CH3⁻", "eV": {"ωB97M-V": 3.97, "PBE0-D3(BJ)": 3.84, "r²SCAN-D4": 3.72, "B2GP-PLYP-D3(BJ)": 3.89}, "agreement": "They agree on its sign, and span 0.25 eV (6% of ωB97M-V's).", "of_which_eV": {"zero-point": -0.24, "spin–orbit": 0.0}}, {"ion pair": "e⁻ + SiMe3(dmae) → SiMe2(dmae)⁺ (rearranged) + CH3⁻ + e⁻", "eV": {"ωB97M-V": 7.66, "PBE0-D3(BJ)": 7.73, "r²SCAN-D4": 7.69, "B2GP-PLYP-D3(BJ)": 7.65}, "agreement": "They agree on its sign, and span 0.08 eV (1% of ωB97M-V's).", "of_which_eV": {"zero-point": -0.12, "spin–orbit": 0.0}}]}, {"parts": [{"species": "SiMe3", "name": "trimethylsilyl radical", "spins": {"SiMe3": "doublet", "SiMe3⁺": "singlet", "SiMe3⁻": "singlet"}, "in_ωB97M-V_eV": {"adiabatic ionisation energy": 6.05, "adiabatic electron affinity": 0.92}}, {"species": "dmae", "name": "2-dimethylaminoethoxyl radical", "spins": {"dmae": "doublet", "dmae⁺": "singlet", "dmae⁻": "singlet"}, "in_ωB97M-V_eV": {"adiabatic ionisation energy, to dmae⁺ (rearranged)": 4.69, "adiabatic electron affinity": 1.74}, "notes": ["dmae⁺ has 1 stretched or broken C–H bond (2.31 Å) and 1 new N–H contact at a bonding distance (1.03 Å).", "In the search's def2-SVP, the lowest form with the neutral's bonds is a triplet 3.1 eV higher, which may not be a minimum."]}], "thresholds": [{"bond dissociation energy at 0 K": "SiMe3(dmae) → SiMe3 + dmae", "eV": {"ωB97M-V": 5.1, "PBE0-D3(BJ)": 4.66, "r²SCAN-D4": 4.49, "B2GP-PLYP-D3(BJ)": 5.09}, "agreement": "They agree on its sign, and span 0.61 eV (12% of ωB97M-V's).", "of_which_eV": {"zero-point": -0.16, "spin–orbit": 0.0}}, {"dissociative ionisation": "e⁻ + SiMe3(dmae) → SiMe3⁺ + dmae + 2 e⁻", "eV": {"ωB97M-V": 11.15, "PBE0-D3(BJ)": 10.9, "r²SCAN-D4": 10.79, "B2GP-PLYP-D3(BJ)": 11.26}, "agreement": "They agree on its sign, and span 0.47 eV (4% of ωB97M-V's).", "of_which_eV": {"zero-point": -0.18, "spin–orbit": 0.0}, "dissociation_energy_of_SiMe3(dmae)⁺_into_these_in_ωB97M-V_eV": 3.78}, {"dissociative ionisation": "e⁻ + SiMe3(dmae) → SiMe3 + dmae⁺ (rearranged) + 2 e⁻", "eV": {"ωB97M-V": 9.79, "PBE0-D3(BJ)": 9.56, "r²SCAN-D4": 9.56, "B2GP-PLYP-D3(BJ)": 9.65}, "agreement": "They agree on its sign, and span 0.23 eV (2% of ωB97M-V's).", "of_which_eV": {"zero-point": -0.03, "spin–orbit": 0.0}, "dissociation_energy_of_SiMe3(dmae)⁺_into_these_in_ωB97M-V_eV": 2.42}, {"dissociative attachment": "e⁻ + SiMe3(dmae) → SiMe3⁻ + dmae", "eV": {"ωB97M-V": 4.18, "PBE0-D3(BJ)": 3.95, "r²SCAN-D4": 3.81, "B2GP-PLYP-D3(BJ)": 4.32}, "agreement": "They agree on its sign, and span 0.51 eV (12% of ωB97M-V's).", "of_which_eV": {"zero-point": -0.22, "spin–orbit": 0.0}}, {"dissociative attachment": "e⁻ + SiMe3(dmae) → SiMe3 + dmae⁻", "eV": {"ωB97M-V": 3.37, "PBE0-D3(BJ)": 3.1, "r²SCAN-D4": 2.99, "B2GP-PLYP-D3(BJ)": 3.27}, "agreement": "They agree on its sign, and span 0.38 eV (11% of ωB97M-V's).", "of_which_eV": {"zero-point": -0.21, "spin–orbit": 0.0}}, {"ion pair": "e⁻ + SiMe3(dmae) → SiMe3⁻ + dmae⁺ (rearranged) + e⁻", "eV": {"ωB97M-V": 8.87, "PBE0-D3(BJ)": 8.84, "r²SCAN-D4": 8.88, "B2GP-PLYP-D3(BJ)": 8.88}, "agreement": "They agree on its sign, and span 0.04 eV (0% of ωB97M-V's).", "of_which_eV": {"zero-point": -0.09, "spin–orbit": 0.0}}]}], "notes": ["In ωB97M-V the lowest dissociative ionisation here is e⁻ + SiMe3(dmae) → SiMe2(dmae)⁺ (rearranged) + CH3 + 2 e⁻, at 7.72 eV. It's the lowest in the other methods too.", "Of the thresholds given, the lowest whose ion keeps its own bonds is e⁻ + SiMe3(dmae) → SiMe3⁺ + dmae + 2 e⁻, at 11.15 eV.", "In ωB97M-V the lowest dissociative attachment here is e⁻ + SiMe3(dmae) → SiMe2(dmae)⁻ + CH3, at 2.99 eV. It's the lowest in the other methods too."]}, "structures": [{"species": "SiMe3(dmae)", "spin": "singlet", "in_ωB97X-D3(BJ)": {"parts": [{"part": "Si", "count": 1, "Hirshfeld_charge_e": 0.43}, {"part": "Me", "count": 3, "distances_Å": {"Si–C": 1.87}, "Hirshfeld_charge_e": -0.1}, {"part": "dmae", "count": 1, "distances_Å": {"Si–O": 1.658, "Si–N": 3.436}, "Hirshfeld_charge_e": -0.13}], "angles_degrees": {"C–Si–C": [109, 110], "C–Si–N": [75, 79, 167], "C–Si–O": [105, 111, 112], "N–Si–O": [63]}, "zero_point_energy_eV": 7.01, "atoms_Å": "Si 0.000 0.000 0.000; C -0.545 -0.319 1.760; H -1.084 0.544 2.184; H -1.234 -1.180 1.779; H 0.308 -0.557 2.411; C -1.495 0.236 -1.095; H -1.187 0.477 -2.125; H -2.110 -0.678 -1.131; H -2.127 1.061 -0.731; C 0.996 -1.443 -0.643; H 1.392 -1.227 -1.648; H 1.840 -1.663 0.025; H 0.364 -2.343 -0.717; O 0.841 1.425 -0.119; C 1.589 2.086 0.874; C 2.996 1.519 1.009; N 3.014 0.203 1.638; C 4.174 -0.578 1.243; C 2.916 0.287 3.085; H 1.065 2.051 1.847; H 1.660 3.148 0.585; H 3.411 1.428 -0.007; H 3.638 2.242 1.561; H 5.133 -0.116 1.563; H 4.194 -0.694 0.149; H 4.116 -1.583 1.691; H 2.817 -0.722 3.514; H 2.027 0.864 3.380; H 3.806 0.774 3.542"}}, {"species": "SiMe3(dmae)⁺", "spin": "doublet", "⟨S²⟩_in_ωB97M-V": 0.75, "starts_relaxed": {"by the learned potential": 24, "by DFT": 4}, "in_ωB97X-D3(BJ)": {"parts": [{"part": "Si", "count": 1, "Hirshfeld_charge_e": 0.45, "Hirshfeld_spin": 0.0}, {"part": "Me", "count": 3, "distances_Å": {"Si–C": 1.853}, "Hirshfeld_charge_e": -0.05, "Hirshfeld_spin": 0.0}, {"part": "dmae", "count": 1, "distances_Å": {"Si–O": 1.703, "Si–N": 4.454}, "Hirshfeld_charge_e": 0.73, "Hirshfeld_spin": 1.0}], "angles_degrees": {"C–Si–C": [111, 113], "C–Si–N": [101, 104, 115], "C–Si–O": [104, 108], "N–Si–O": [6]}, "zero_point_energy_eV": 6.969, "atoms_Å": "Si 0.000 0.000 0.000; C -1.142 0.063 1.458; H -1.346 1.099 1.769; H -2.108 -0.403 1.203; H -0.727 -0.486 2.319; C -0.628 0.983 -1.449; H 0.080 0.976 -2.294; H -1.571 0.547 -1.816; H -0.833 2.030 -1.176; C 0.420 -1.740 -0.505; H 1.116 -1.779 -1.358; H 0.857 -2.312 0.328; H -0.499 -2.262 -0.819; O 1.421 0.750 0.565; C 2.536 0.934 -0.248; C 3.756 1.242 0.653; N 3.457 2.379 1.491; C 2.927 2.150 2.812; C 3.422 3.708 0.928; H 2.389 1.764 -0.964; H 2.802 0.032 -0.829; H 3.968 0.379 1.298; H 4.632 1.479 0.029; H 3.614 1.496 3.372; H 1.971 1.607 2.678; H 2.771 3.099 3.337; H 2.365 4.004 0.799; H 3.937 3.728 -0.040; H 3.890 4.414 1.631"}}], "run_times": ["ωB97X-D3(BJ) relaxations of a neutral species, with its vibrations, and its single points in four functionals and with spin–orbit coupling, and its ions at that structure, its Hartree–Fock orbitals and its dipole in small fields, in PySCF (29 atoms): 1,031 s on 16 vCPUs (AMD EPYC).", "search over the ions' shapes, conformers and spins, with the learned potential OrbMol-v2, 5 runs (4 to 29 atoms): 24 to 186 s each on 4 vCPUs (AMD EPYC).", "ωB97X-D3(BJ) relaxations of a cation, with its vibrations, and its single points in four functionals and with spin–orbit coupling, in PySCF (29 atoms): 1,566 s on 16 vCPUs (Intel Xeon).", "ωB97X-D3(BJ) relaxations of an anion, in PySCF (29 atoms): 512 s on 16 vCPUs (Intel Xeon).", "search over shapes, conformers and spins, with the learned potential OrbMol-v2 (25 atoms): 124 s on 4 vCPUs (AMD EPYC).", "ωB97X-D3(BJ) relaxations of a neutral species, with its vibrations, and its single points in four functionals and with spin–orbit coupling, and its ions at that structure, its Hartree–Fock orbitals and its dipole in small fields, in PySCF, 2 runs (16 to 25 atoms): 694 to 1,714 s each on 8 vCPUs (AMD EPYC).", "ωB97X-D3(BJ) relaxations of a cation, with its vibrations, and its single points in four functionals and with spin–orbit coupling, in PySCF, 2 runs (16 to 25 atoms): 469 to 1,291 s each on 8 vCPUs (Intel Xeon).", "ωB97X-D3(BJ) relaxations of an anion, with its vibrations, and its single points in four functionals and with spin–orbit coupling, in PySCF, 2 runs (16 to 25 atoms): 386 to 1,596 s each on 8 vCPUs (AMD EPYC).", "ωB97X-D3(BJ) relaxations of a neutral species, with its vibrations, and its single points in four functionals and with spin–orbit coupling, and its ions at that structure, its Hartree–Fock orbitals and its dipole in small fields, in PySCF, 2 runs (4 to 13 atoms): 35 to 498 s each on 4 vCPUs (AMD EPYC).", "ωB97X-D3(BJ) relaxations of a cation, with its vibrations, and its single points in four functionals and with spin–orbit coupling, in PySCF, 2 runs (4 to 13 atoms): 17 to 216 s each on 4 vCPUs (AMD EPYC).", "ωB97X-D3(BJ) relaxations of an anion, with its vibrations, and its single points in four functionals and with spin–orbit coupling, in PySCF, 2 runs (4 to 13 atoms): 29 to 260 s each on 4 vCPUs (AMD EPYC).", "ωB97X-D3(BJ) relaxations of a cation, with a single point in ωB97M-V, in PySCF (16 atoms): 28 s on 4 vCPUs (AMD EPYC)."]}